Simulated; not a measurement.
{"formula": "La2AlVO6", "space_group": "P2_1/c", "property": "orbital make-up of the electronic states", "method": {"name": "r²SCAN+U (U = 1 eV on V), with Löwdin's projections of the states", "program": "our DFT code", "known_error": "In our tests on eleven compounds of Cr to Ni, VASP's U, which acts on other orbitals than our DFT code's, gave the d states 1 to 9 points more of the valence edge, in one made the lowest empty state another band's, and moved the d states' centre up by up to 0.4 eV and the anion's p down by up to 0.6 in the five where those were compared, while another choice of orbitals often changes a share by 10 to 60% of itself."}, "notes": ["Our DFT code projects the states on free atoms' orbitals, made orthogonal by Löwdin's method, and our own script averages over energy, so counts and shares are approximate.", "A shell's centre is the mean energy of the middle 80% of its filled states, over all its element's atoms, and its marks are the means around their 10% and 90% points. Its count includes its share of the bonds, so a formally empty shell has one too.", "What a shell has below the lowest energy that is counted, as in the 2s bands of N, O and F, is left out, so its count can be short.", "Energies are from the valence-band top, and states are counted down to −12 eV. A shell may have gaps between its marks, so its centre is a mean and needn't be a level. Weight in a distant band can pull a mark far out, and the centre too.", "The U lowers the filled states of the shell that it acts on and raises the empty ones, so these figures depend on its size.", "The shares of the highest filled and the lowest empty state are means over any states that are degenerate with them. Those within 0.3 eV can differ, since a flatter band nearby can outweigh that state.", "The rest of the states lies in shells that aren't named, such as most elements' outer s, or in no orbital, as between the atoms. Most metals' empty p shells aren't projected on, so their neighbours' counts and shares take in part of that weight.", "The d shell of La is wide enough to take in part of the neighbours' states, so its weight in the filled states can be too high.", "The f shell of La is empty in the free atom, so its count is mixed in from other states, and its weight in the filled states depends much on the projection.", "r²SCAN puts the empty f levels of La too low, so their share of the lowest empty states can be too high.", "The remaining notes are on the crystal's structure and ground state.", "In our tests on oxides, the gap in r²SCAN with a U missed measured ones by 0.5 eV on average, and was about as often too wide as too narrow.", "r²SCAN+U can choose the wrong magnetic order, or give one to a crystal that really has none."], "caution": "The crystal's structure or ground state is in some doubt; see the notes after the results.", "structure": {"cell": {"a": 5.454, "b": 5.414, "c": 9.53, "beta": 124.85}, "sites": [["La", "4e", 0.2469, 0.0123, 0.7497], ["Al", "2a", 0, 0, 0], ["V", "2d", 0.5, 0, 0.5], ["O", "4e", 0.1974, 0.2394, 0.4672], ["O", "4e", 0.2266, 0.7302, 0.4669], ["O", "4e", 0.3028, 0.0043, 0.2398]], "relaxed_in": "r²SCAN+U (U = 1 eV on V)", "starting_structure": "a calculated one from the Alexandria database"}, "values": {"filled_shells": {"La 5d": {"electrons_per_atom": 1.1, "centre_eV": -4.43, "lower_mark_eV": -6.1, "upper_mark_eV": -2.7}, "La 4f": {"electrons_per_atom": 0.2, "centre_eV": -3.47, "lower_mark_eV": -5.5, "upper_mark_eV": -1.9}, "Al 3p": {"electrons_per_atom": 0.6, "centre_eV": -5.59, "lower_mark_eV": -6.4, "upper_mark_eV": -3.8}, "V 3d": {"electrons_per_atom": 3.1, "centre_eV": -2.4, "lower_mark_eV": -5.7, "upper_mark_eV": -0.1}, "O 2p": {"electrons_per_atom": 4.9, "centre_eV": -3.99, "lower_mark_eV": -6.1, "upper_mark_eV": -2.4}}, "shares_within_0.3_eV_of_the_valence_band_top_percent": {"V 3d": 73, "O 2p": 22, "La 5d": 3, "La 4f": 1, "the rest": 1}, "shares_within_0.3_eV_of_the_conduction_band_bottom_percent": {"V 3d": 80, "O 2p": 11, "La 5d": 4, "La 4f": 3, "the rest": 1}, "shares_of_the_highest_filled_state_percent": {"V 3d": 69, "O 2p": 27, "La 4f": 2, "La 5d": 1, "the rest": 1}, "shares_of_the_lowest_empty_state_percent": {"V 3d": 82, "O 2p": 8, "La 5d": 5, "La 4f": 3, "the rest": 2}}, "ground_state": {"method": "r²SCAN+U", "program": "our DFT code", "energy_above_hull_meV_per_atom": 9, "magnetic_order": "antiferromagnetic"}, "notes_on_the_results": {"notes": ["The remaining notes are on the crystal's structure and ground state.", "The electrons with a U may settle in several states, and this is the lowest that a search found in this cell."]}, "run_times": {"this_property": ["Our DFT code, r²SCAN+U single point with density of states (20 atoms, 100 k-points, 700-point k-mesh for the density of states, spin-polarised): 2.0 min on 16 vCPUs (AMD EPYC)."]}}